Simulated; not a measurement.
{"reaction": "AlMeCl2(py) → AlMeCl2 + pyridine", "what": "Loss of py from dichloro(methyl)(pyridine)aluminium as a neutral molecule, in the gas", "ligands": {"Me": "methyl", "py": "pyridine"}, "about": "Each species is calculated as one uncharged molecule in vacuum, in its lowest form found, whatever its form in a real solid, liquid or vapour. Molecules are chosen to fill series, and some have never been made.", "series": ["Loss of L from AlMeCl2L as a neutral molecule, in the gas"], "method": {"program": "The DFT code, in Gaussian basis sets, with all electrons and scalar relativity (X2C).", "structures": "Shapes, conformers and spins were searched with the learned potential OrbMol-v2. The lowest few of each spin were then relaxed in PBE0-D3(BJ), which also gave the harmonic vibrations. That used x2c-TZVPPall on C and H, and the energies' basis on other atoms.", "energies": "Single points on those structures, each with a search for lower electronic states, in x2c-TZVPPall (quadruple zeta from K on) with added diffuse functions, and with no counterpoise correction. Open shells are unrestricted, and so is a singlet where that lowers it. Each species has the spin that is lowest in ωB97M-V, which is the main method. ωB97M(2) is a double hybrid.", "CCSD(T)": "On restricted Hartree–Fock orbitals, in x2c-TZVPPall, plus MP2's change on going to x2c-QZVPPall with added diffuse functions. Hf to Hg instead have cc-pwCVTZ-PP and cc-pwCVQZ-PP, with core potentials. The valence is correlated, with any shells just under it, and the rest is frozen. It isn't extrapolated to a complete basis.", "thermal_terms": "An ideal gas at 1 bar, of rigid rotors with PBE0-D3(BJ)'s unscaled harmonic vibrations. The entropy of modes under about 100 cm⁻¹ is damped by Grimme's formula. Only one conformer counts, so entropies and free energies of floppy molecules are rough. All the methods share these terms, and the spin–orbit shift.", "charges_and_bond_orders": "Intrinsic charges and spin populations come from the DFT code's own form of intrinsic atomic orbitals, and bond orders are Wiberg–Mayer indices in similar orbitals.", "spin_orbit_coupling": "Only degenerate radicals' first-order lowering is counted, from their PBE0 orbitals, or for a free atom from the DFT code's built-in PBE atom."}, "check_against_measurements": "On 25 measured binding enthalpies of neutral ligands (mostly CO on transition metals, and amines and ethers on group 13), ωB97M-V is off by a mean of 13 kJ/mol (12%), and misses the marks that were set beforehand. Its changes between like molecules are 52% off, and 23 of the 27 clear ones have the right sign. The other methods' mean errors are PBE0-D3(BJ) 14% (a miss), r²SCAN-D4 17% (a miss), ωB97M(2) 27% (a miss), CCSD(T) 9.9% on 18. CCSD(T)'s leaves out 2 cases with a free Cu atom or opposed spins, withheld by a rule made after this check showed that such values can be far off.", "check_of_the_search": "Of 139 random reactions that were searched again, with 2.5 times the effort and other random starts, 0 of 263 species and 2 of 32 saddles came out over 4 kJ/mol lower. The largest fall in a barrier was 41 kJ/mol (13%). The reaction enthalpies moved by a mean of 0.1 kJ/mol (0.04%). That leaves out 1 whose repeat hadn't ended.", "products_less_reactants": {"enthalpy_at_298_K_kJ_per_mol": {"ωB97M-V": 145.5, "PBE0-D3(BJ)": 147.7, "r²SCAN-D4": 147.7, "ωB97M(2)": 147.1, "CCSD(T)": 147.2}, "agreement": "The 5 values agree on its sign. They span 2 kJ/mol, or 2% of ωB97M-V's.", "its_parts_kJ_per_mol": {"ωB97M-V electronic energy": 153.0, "spin–orbit shift": 0.0, "PBE0-D3(BJ) zero-point energy": -7.4, "heating to 298 K": -0.1}, "PBE0-D3(BJ)_entropy_at_298_K_J_per_mol_K": 175, "ωB97M-V_Gibbs_energy_at_1_bar_kJ_per_mol": {"298 K": 93, "500 K": 57, "700 K": 21}, "D3(BJ)_dispersion's_part_of_PBE0's_value_kJ_per_mol": 16.8}, "the_broken_bond_in_PBE0-D3(BJ)": {"ligand": "py", "distances_Å": {"Al–N": 2.01}, "bond_order": 0.43, "relaxed_force_constant_N_per_m": 137, "ligand's_intrinsic_charge_e": 0.27, "ligand's_Bader_charge_e": 0.02, "electronic_energy_to_part_the_unrelaxed_fragments_kJ_per_mol": 191, "their_relaxation_afterwards_kJ_per_mol": {"the rest": -33, "the ligand": -2}}, "ceilings_on_the_rate": {"method": "A rough ceiling, as no path was searched: the equilibrium constant, times the rate at which the two products would rejoin if every collision of hard spheres 5 Å across did so, and at most kT/h. A barrier to rejoining, a change of spin or the need to line up makes the real rate lower, perhaps by powers of ten. It's the forward rate alone, in the high-pressure limit, so a small molecule at a reactor's pressure can be far slower, and a surface far faster. The rates aren't checked against measurements, and an error of 10 kJ/mol changes one 8-fold at 300 °C. The methods share their entropies, whose error can be tenfold too, and isn't in the spread.", "200 °C": {"log10_of_the_rate_per_s": {"ωB97M-V": 2.9, "PBE0-D3(BJ)": 2.7, "r²SCAN-D4": 2.7, "ωB97M(2)": 2.8, "CCSD(T)": 2.8}, "spread_across_methods_in_powers_of_ten": 0.2, "in_ωB97M-V": {"set_by": "the products' parting", "ΔH_kJ_per_mol": 143, "log10_of_the_prefactor_of_exp(−ΔH/RT)_per_s": 18.7}}, "300 °C": {"log10_of_the_rate_per_s": {"ωB97M-V": 5.7, "PBE0-D3(BJ)": 5.5, "r²SCAN-D4": 5.5, "ωB97M(2)": 5.6, "CCSD(T)": 5.6}, "spread_across_methods_in_powers_of_ten": 0.2, "in_ωB97M-V": {"set_by": "the products' parting", "ΔH_kJ_per_mol": 142, "log10_of_the_prefactor_of_exp(−ΔH/RT)_per_s": 18.6}}, "400 °C": {"log10_of_the_rate_per_s": {"ωB97M-V": 7.7, "PBE0-D3(BJ)": 7.5, "r²SCAN-D4": 7.5, "ωB97M(2)": 7.6, "CCSD(T)": 7.5}, "spread_across_methods_in_powers_of_ten": 0.2, "in_ωB97M-V": {"set_by": "the products' parting", "ΔH_kJ_per_mol": 140, "log10_of_the_prefactor_of_exp(−ΔH/RT)_per_s": 18.5}}}, "species": [{"species": "AlMeCl2(py)", "name": "dichloro(methyl)(pyridine)aluminium", "formula": "C6H8AlCl2N", "spin": "singlet", "starts_relaxed": {"by the learned potential": 40, "by DFT, until clearly higher": 2}, "in_PBE0-D3(BJ)": {"bonds_to_the_centre": [{"ligand": "Me", "count": 1, "distances_Å": {"Al–C": 1.945}, "bond_order": 0.78, "relaxed_force_constant_N_per_m": 236, "ligand's_intrinsic_charge_e": -0.41}, {"ligand": "Cl", "count": 2, "distances_Å": {"Al–Cl": 2.141}, "bond_order": 0.82, "relaxed_force_constant_N_per_m": 206, "ligand's_intrinsic_charge_e": -0.44}, {"ligand": "py", "count": 1, "distances_Å": {"Al–N": 2.01}, "bond_order": 0.43, "relaxed_force_constant_N_per_m": 137, "ligand's_intrinsic_charge_e": 0.27}], "angles_degrees": {"C–Al–Cl": [116], "C–Al–N": [106], "Cl–Al–Cl": [114], "Cl–Al–N": [101]}, "centre's_charge_e": {"intrinsic": 1.01, "Bader": 2.4}, "dipole_moment_D": 8.37, "highest_filled_level_eV": -7.62, "orbital_gap_eV": 5.2, "zero_point_energy_kJ_per_mol": 343.2, "entropy_at_298_K_J_per_mol_K": 450, "strongest_harmonic_infrared_bands_[cm⁻¹,km/mol]": [[412, 52], [512, 99], [674, 159], [690, 82], [717, 71]], "atoms_Å": "Al 0.000 0.000 0.000; C -0.043 0.491 1.882; H 0.784 0.038 2.438; H -0.971 0.151 2.350; H 0.012 1.574 2.021; Cl -1.376 1.028 -1.278; Cl 0.186 -2.089 -0.432; C 1.848 1.936 -1.173; C 3.053 2.474 -1.579; C 4.195 1.695 -1.493; C 4.093 0.403 -1.004; C 2.854 -0.066 -0.617; N 1.754 0.689 -0.700; H 0.919 2.489 -1.233; H 3.085 3.485 -1.960; H 5.154 2.090 -1.807; H 4.957 -0.241 -0.925; H 2.708 -1.072 -0.244"}}, {"species": "AlMeCl2", "name": "dichloro(methyl)aluminium", "formula": "CH3AlCl2", "spin": "singlet", "starts_relaxed": {"by the learned potential": 24, "by DFT, until clearly higher": 3}, "in_PBE0-D3(BJ)": {"bonds_to_the_centre": [{"ligand": "Me", "count": 1, "distances_Å": {"Al–C": 1.927}, "bond_order": 0.84, "relaxed_force_constant_N_per_m": 249, "ligand's_intrinsic_charge_e": -0.35}, {"ligand": "Cl", "count": 2, "distances_Å": {"Al–Cl": 2.09}, "bond_order": 0.95, "relaxed_force_constant_N_per_m": 259, "ligand's_intrinsic_charge_e": -0.37}], "angles_degrees": {"C–Al–Cl": [121, 122], "Cl–Al–Cl": [116]}, "centre's_charge_e": {"intrinsic": 1.09, "Bader": 2.35}, "dipole_moment_D": 2.06, "highest_filled_level_eV": -8.89, "orbital_gap_eV": 7.95, "zero_point_energy_kJ_per_mol": 101.7, "entropy_at_298_K_J_per_mol_K": 343, "strongest_harmonic_infrared_bands_[cm⁻¹,km/mol]": [[421, 20], [569, 106], [664, 36], [701, 89], [720, 125]], "atoms_Å": "Al 0.000 0.000 0.000; C -1.059 0.596 1.495; H -0.999 -0.094 2.337; H -2.108 0.681 1.201; H -0.736 1.586 1.824; Cl 0.456 1.287 -1.582; Cl 0.739 -1.949 -0.143"}}, {"species": "pyridine", "name": "pyridine", "formula": "C5H5N", "smiles": "c1ccncc1", "spin": "singlet"}], "run_times": ["search over shapes, conformers and spins, with the learned potential OrbMol-v2, 3 runs (7 to 18 atoms): 12 to 120 s each on 4 vCPUs (AMD EPYC).", "PBE0-D3(BJ) relaxations and vibrations, in the DFT code (18 atoms): 234 s on 8 vCPUs (AMD EPYC).", "single points in four functionals, with PBE0's charges and bond orders, in the DFT code (18 atoms): 104 s on 8 vCPUs (AMD EPYC).", "PBE0-D3(BJ) relaxations and vibrations, in the DFT code, 2 runs (7 to 11 atoms): 23 to 74 s each on 4 vCPUs (AMD EPYC).", "single points in four functionals, with PBE0's charges and bond orders, in the DFT code, 2 runs (7 to 11 atoms): 30 to 44 s each on 4 vCPUs (AMD EPYC).", "CCSD(T) in a triple-zeta basis, and MP2 in a quadruple-zeta one, in the DFT code (18 atoms): 254 s on 32 vCPUs (AMD EPYC).", "CCSD(T) in a triple-zeta basis, and MP2 in a quadruple-zeta one, in the DFT code (7 atoms): 20 s on 8 vCPUs (AMD EPYC).", "CCSD(T) in a triple-zeta basis, and MP2 in a quadruple-zeta one, in the DFT code (11 atoms): 17 s on 16 vCPUs (AMD EPYC).", "PBE0-D3(BJ) single points of the two unrelaxed fragments, in the DFT code (7 atoms): 10 s on 4 vCPUs (AMD EPYC)."]}